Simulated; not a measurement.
{"formula": "La6Mg23Sb", "space_group": "Fm-3m", "property": "plasma frequency and Fermi velocity", "method": {"name": "r²SCAN", "program": "The DFT code and BoltzTraP2 26.3.1", "known_error": "In our tests on 28 metals, its plasma frequencies missed the measured ones by 13% in the median and were mostly too high, most of all in the magnets Fe and FeSn, at 1.7 and 2.6 times the measured."}, "notes": ["BoltzTraP2 interpolated the bands from 511 irreducible k-points. The sums over the Fermi surface are at 300 K, without spin–orbit coupling. The plasma frequency is Drude's, unscreened. All electrons are taken to have one mean free path λ, which isn't calculated. Correlations that make electrons heavier are left out."], "values": {"plasma_frequency_eV": 1.9, "rms_fermi_velocity_1e5_m_per_s": 2.29, "resistivity_times_mean_free_path_1e-16_ohm_m2": 35.7}, "structure": {"cell": {"a": 14.712}, "sites": [["La", "24e", 0.2832, 0, 0], ["Mg", "4a", 0, 0, 0], ["Mg", "24d", 0, 0.25, 0.25], ["Mg", "32f", 0.1239, 0.1239, 0.1239], ["Mg", "32f", 0.328, 0.328, 0.328], ["Sb", "4b", 0.5, 0.5, 0.5]], "relaxed_in": "r²SCAN", "starting_structure": "a measured one from the Crystallography Open Database"}, "ground_state": {"method": "r²SCAN", "program": "dft", "energy_above_hull_meV_per_atom": 0, "magnetic_order": "none"}, "notes_on_the_results": {"notes": ["On their own k-mesh, these sums have 0.70 states per eV and atom at the Fermi level."]}, "run_times": {"this_property": ["r²SCAN single point with band energies, 11 runs (30 atoms, 4×4×4 k-mesh): from 11 s (bands at 10 k-points) to 2.6 min (bands at 511 k-points) on 16 vCPUs (AMD EPYC), summing to 14 min.", "BoltzTraP2, band interpolation and Boltzmann transport, 6 runs (30 atoms): from 2 s (11 bands, 10 irreducible k-points) to 10 s (12 bands, 511 irreducible k-points) on 4 vCPUs (Intel Xeon), summing to 26 s.", "Together these used 3.6 vCPU-hours."]}}